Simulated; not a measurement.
{"formula": "PbCO3", "space_group": "Pnma", "property": "point defect", "of": {"defect": "O vacancy", "site": ["O", "8d", 0.0906, 0.0351, 0.8155]}, "method": {"name": "r²SCAN supercell at one k-point, searched from several starting structures in PBEsol, corrected for its size, and set against HSE06's band edges", "program": "VASP 6.6.1, with our DFT code for the band edges and the permittivity, and pydefect 0.10.1 for the correction", "known_error": "Seven anion vacancies' levels were 0.6 eV from measured ones on average; formation energies were 0.5 eV off for Schottky and Frenkel pairs, nearly all in halides, and a like calculation of neutral oxygen vacancies was 0.8 eV off."}, "notes": ["In such a compound of Pb, HSE06's gap may be too wide as well as too narrow, and the levels' depths err with it. The edges' error also passes into the formation energies of charged states, and of those with a shallow or localised carrier.", "The remaining notes are on the crystal's structure and ground state.", "The gap in r²SCAN is typically 20 to 30% too narrow, by our tests.", "With spin–orbit coupling a gap in r²SCAN is usually too narrow, so it needn't be nearer the real one than the gap without."], "caution": "Some of these results are doubtful; see the notes after them.", "values": {"host_band_gap_eV": 4.63, "stable_charges": [2, 0], "further_charges_may_be_stable": true, "transition_levels": [{"charges": "+2/0", "above_valence_band_eV": 2.55, "below_conduction_band_eV": 2.08}], "formation_energy_with_fermi_level_at_valence_band_top_eV": {"+2": -3.04, "+1": -0.37, "0": 2.05}, "formation_energy_with_fermi_level_in_mid_gap_eV": 1.59, "growth_for_these_energies": {"favours_the_defect": "most", "chemical_potentials_from_elements_at_0_K_eV": {"O": -2.42}, "in_equilibrium_with": ["elemental C", "solid Pb₂O(CO₃) from the Materials Project"]}, "opposite_growth": {"chemical_potentials_from_elements_at_0_K_eV": {"O": -1.1}, "in_equilibrium_with": ["O₂ gas at 1000 K and 1 bar"], "adds_to_formation_energy_eV": 1.32}, "capture_of_a_carrier": {"charge_before": 0, "captures": "hole", "zero_phonon_line_eV": 2.42, "relaxation_energy_eV": 1.46, "mean_phonon_energy_meV": 79, "huang_rhys_factor": null, "classical_barrier_to_nonradiative_capture_eV": 0.16, "emission_peak_if_radiative_eV": 0.96, "emission_width_at_300_K_eV": 0.84}}, "structure": {"cell": {"a": 6.094, "b": 5.189, "c": 8.529}, "sites": [["Pb", "4c", 0.2459, 0.25, 0.0831], ["C", "4c", 0.0886, 0.25, 0.7397], ["O", "4c", 0.097, 0.25, 0.5888], ["O", "8d", 0.0906, 0.0351, 0.8155]], "relaxed_in": "r²SCAN", "starting_structure": "a calculated one from the Materials Project"}, "ground_state": {"method": "r²SCAN", "program": "our DFT code", "energy_above_hull_meV_per_atom": 0, "magnetic_order": "none"}, "notes_on_the_results": {"notes": ["Charges from +2 to 0 were calculated, in a supercell of 80 atoms whose images lie 10.5 Å apart. There, at one mean-value k-point, away from Γ, VASP relaxed six defect structures with PBEsol, and then, with r²SCAN, the best at each charge that the defect held. A relaxation stops, often at its first step in the second functional, once it is predicted to gain under 4 meV more in the first or 8 meV in the second, and that gain is counted. One that runs out of steps may have up to 50 meV left. The size correction (after Kumagai and Oba) uses a static permittivity of 20 to 34 by axis. Of two sites it is on the one that is lowest at a charge of +2, by 0.15 eV in PBEsol. Its other charges were started only there, and on another site its levels may differ.", "Aligned by the mean electrostatic potential, HSE06's valence-band top lies 0.52 eV below r²SCAN's, and its conduction-band bottom 0.30 eV above r²SCAN's, whose gap is 3.81 eV with the supercell's settings. These values leave out spin–orbit coupling, which narrows the ground state's gap by 0.27 eV. Unless it is said below, a deep level stays put while those edges move, so its depth changes by that edge's shift.", "The level (+2/0) takes more than one electron at once (negative U), and there the charge +1 lies 0.13 eV higher.", "At a charge of +2, its nearest C (at first 1.29 Å away) moves about 0.5 Å outwards. At a charge of 0, its nearest C (at first 1.29 Å away) moves about 0.25 Å inwards.", "At a charge of 0 the defect can capture a hole from the valence-band top, which frees 2.42 eV. The atoms then move, by 11.8 amu^½ Å in mass-weighted distance, and give 1.46 eV to phonons, so the emission peaks at 0.96 eV. Of that relaxation, 0.42 eV is the correction for the cell's size, mostly for the ions' polarisation beyond it. The motion and its forces are only those within the cell. By the forces that set off that motion, the phonons' mean energy is 79 meV, and so the Huang–Rhys factor is 18. That makes the band 0.80 eV wide at half its height in the cold, and 0.84 eV at 300 K. The two states' parabolas cross 0.16 eV up, which is the classical barrier to capture without light. Any error in HSE06's gap passes into these energies. This capture is at the level (+1/0), 2.42 eV above the valence-band top and 2.21 eV below the conduction-band bottom. That isn't among the levels above, since the state at a charge of +1 misses being stable by 0.13 eV where it comes nearest. In that state, with one unpaired electron and 73% of the atoms' spin on one C and two O, its nearest C (at first 1.29 Å away) moves about 0.75 Å outwards. Stiff modes rule the phonons' mean energy, and far softer ones the atoms' motion, so that Huang–Rhys factor can't be trusted. The hole is taken from its band's edge, though by this method it first traps itself in this crystal, by 0.83 eV, which would lower the zero-phonon line by as much. In our tests in GaN, this method's emission peaks were 0.15 to 0.9 eV too low.", "No run was made at a negative charge, since the search stops where PBEsol shows no level of the defect's own for more electrons, so such a state isn't ruled out.", "O₂ is taken as no richer than at 1000 K and 1 bar, and all else is at 0 K. With the Fermi level less than 1.52 eV above the valence-band top its energy is below zero, so it would form until it had pushed the Fermi level back.", "The remaining notes are on the crystal's structure and ground state.", "The crystal's relaxation began in space group P2_1/c with 20 atoms in the primitive cell, and ended within 0.03 Å of the higher symmetry of space group Pnma."]}, "run_times": {"this_property": ["Our DFT code, r²SCAN single point, 2 runs (20 atoms): 13 s (36 k-points) and 24 s (144 k-points) on 4 vCPUs (AMD EPYC).", "Our DFT code, HSE06 single point with band energies (20 atoms, 24 k-points, bands at 1 k-point): 44 s on 16 vCPUs (AMD EPYC).", "Our DFT code, r²SCAN single point with band energies (20 atoms, 90 k-points, bands at 4 k-points): 19 s on 4 vCPUs (AMD EPYC).", "Our DFT code, r²SCAN DFPT Γ-point phonons, permittivity and Born charges with their ground state (20 atoms, 36 k-points, further k-points of its own for the field's response): 36 s on 16 vCPUs (AMD EPYC).", "pydefect, finite-size charge corrections, 9 runs: 2 to 3 s each on 4 vCPUs, summing to 20 s.", "Its runs, timed or not, include those on the perfect crystal, and any on an element, but not those behind its hull of competing phases."]}}